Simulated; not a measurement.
{"formula": "Y2SeI2", "space_group": "R-3m", "property": "relaxed structure and formation energy", "method": {"name": "r²SCAN+rVV10", "program": "our DFT code", "known_error": "On layered crystals in our tests, it missed measured formation enthalpies by 0.08 eV per atom and volumes by 1.9% on average. Its competing phases and elements may have used any of our builds. Put on one zero, their energies agreed within 0.13 meV per atom in nine of ten, but about one magnetic run in fifty ended in another state."}, "notes": ["The values with spin–orbit coupling rest on a further run, with no atom moved. All the others leave it out. In our tests on six compounds, our DFT code and VASP differed by 0.01 eV per atom on average in the coupling's effect on the formation energy.", "The hull is built from a list of measured and predicted phases of these elements, in the same method. Most of those were relaxed by a learned potential and then loosely by DFT, which in a few left the potential's cell as it was.", "In our tests the cohesive energies of 22 transition metals missed by 0.4 eV per atom on average, and a compound carries its elements' errors in proportion.", "The states at the Fermi level are averaged over about 0.1 eV.", "The formation energy is relative to hcp Y (ferromagnetic in r²SCAN+rVV10, unlike the real metal; the moments lower that metal by about 40 meV per Y atom), trigonal Se and solid I₂."], "values": {"formation_energy_eV_per_atom": -1.754, "energy_above_hull_meV_per_atom": 0, "cohesive_energy_eV_per_atom": 4.61, "band_gap_eV": 0.0, "states_at_fermi_level_per_eV_per_atom": 0.32, "unenhanced_sommerfeld_coefficient_mJ_per_K2_per_mol_of_atoms": 0.76, "density_g_per_cm3": 5.43, "volume_Å3_per_atom": 31.24, "magnetic_order": "none", "formation_energy_with_spin_orbit_eV_per_atom": -1.743, "band_gap_with_spin_orbit_eV": 0.0, "states_at_fermi_level_with_spin_orbit_per_eV_per_atom": 0.32, "dimensions_of_bonding": 2, "is_polar": false, "nearest_neighbours_Å": {"Y–Se": 2.82, "Y–I": 3.13}, "neighbours": {"Y": "3 Se at 2.82 Å and 3 I at 3.13 Å [YSe₃I₃ octahedron, angles 83 to 95°]", "Se": "6 Y at 2.82 Å", "I": "3 Y at 3.13 Å"}, "shortest_distances_of_other_pairs_Å": {"Y–Y": 3.8}, "lowest_mixture_of_other_formulas": [{"formula": "YI2", "space_group": "R3m", "share_of_atoms": 0.6, "formation_energy_eV_per_atom": -1.493, "structure_is_from": "Alexandria"}, {"formula": "YSe", "space_group": "Fm-3m", "share_of_atoms": 0.4, "formation_energy_eV_per_atom": -2.041, "structure_is_from": "the Materials Project"}], "energy_above_that_mixture_meV_per_atom": -42}, "structure": {"cell": {"a": 4.163, "c": 31.22}, "sites": [["Y", "6c", 0, 0, 0.3805], ["Se", "3a", 0, 0, 0], ["I", "6c", 0, 0, 0.222]], "relaxed_in": "r²SCAN+rVV10", "before_relaxation": {"source": "a calculated one, made by putting other elements into a structure from the Materials Project or the Crystallography Open Database and relaxing it with the learned potential PET-OMat", "space_group": "R-3m", "cell": {"a": 4.191, "c": 33.385}, "sites": [["Y", "6c", 0, 0, 0.3774], ["Se", "3a", 0, 0, 0], ["I", "6c", 0, 0, 0.229]]}}, "notes_on_the_results": {"notes": ["DFT reaches this structure both by itself and after a learned potential has taken the relaxation's first steps. No distortion of lower symmetry was looked for, except any that an order of spins or orbitals brings, so the crystal may be unstable against one.", "Through its 3 Se and 3 I, Y shares edges with 9 Y, and corners with 3 Y (Y–Se–Y 180°).", "The strongest bonds, judged by their lengths, form layers, and the shortest contact between those is I–I at 4.21 Å.", "Another structure of this formula, one from Alexandria in space group C2/m, is level with the crystal, and has nearly the same volume.", "No lower state came from starting with parallel spins."]}, "run_times": {"relaxation_and_ground_state": ["Our DFT code, r²SCAN+rVV10 single point, 5 runs (5 atoms): from 8 s (338 k-points, light settings) to 18 s (338 k-points, spin-polarised, light settings) on 4 vCPUs (Intel Xeon), summing to 69 s.", "Our DFT code, r²SCAN+rVV10 relaxation, 2 runs (5 atoms): 7 s (338 k-points, 6 steps) and 57 s (722 k-points, 5 steps) on 16 vCPUs (Intel Xeon).", "Our DFT code, r²SCAN+rVV10 relaxation, 2 runs (5 atoms, 100 k-points): 18 s (4 steps) and 20 s (5 steps) on 4 vCPUs (Intel Xeon).", "Our DFT code, r²SCAN+rVV10 single point with band energies (5 atoms, 392 k-points, bands at 180 k-points): 17 s on 16 vCPUs (Intel Xeon).", "Our DFT code, r²SCAN+rVV10 single point with density of states (5 atoms, 121 k-points, 968-point k-mesh for the density of states): 19 s on 4 vCPUs (Intel Xeon).", "Our DFT code, r²SCAN+rVV10+SOC single point with density of states (5 atoms, 121 k-points, 968-point k-mesh for the density of states): 10 s on 16 vCPUs (Intel Xeon).", "Together these used 33 vCPU-minutes."]}}